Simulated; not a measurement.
{"formula": "CoFeRh4S8", "space_group": "F-43m", "property": "a calculation that gave no result", "of": {"calculation": "a Mössbauer calculation", "settings": {"element": "Fe"}}, "method": {"name": "a Mössbauer calculation, for the crystal as relaxed in r²SCAN", "program": "dft"}, "notes": ["The remaining notes are on the crystal's structure and ground state.", "r²SCAN's large moments can open a gap in a chalcogenide or pnictide of Fe, Co or Ni that is really a metal, as FeSe is, though a real gap may also be over twice as wide.", "r²SCAN can choose the wrong magnetic order, or give one to a crystal that really has none."], "caution": "The crystal's structure or ground state is in some doubt; see the notes after the results.", "structure": {"cell": {"a": 9.857}, "sites": [["Co", "4a", 0, 0, 0], ["Fe", "4c", 0.25, 0.25, 0.25], ["Rh", "16e", 0.625, 0.625, 0.625], ["S", "16e", 0.385, 0.385, 0.385], ["S", "16e", 0.8658, 0.8658, 0.8658]], "relaxed_in": "r²SCAN", "starting_structure": "a calculated one from the Alexandria database"}, "ground_state": {"method": "r²SCAN", "program": "dft", "energy_above_hull_meV_per_atom": 0, "magnetic_order": "ferrimagnetic"}, "notes_on_the_results": {"notes": ["The electrons settled in another state when they were calculated again.", "The remaining notes are on the crystal's structure and ground state.", "A distortion to a lower symmetry strains the crystal by up to 0.2% and shifts atoms by up to 0.01 Å, which is averaged out in the structure that is given."]}, "run_times": {"this_calculation": ["r²SCAN single point with electric field gradients, 2 runs (14 atoms, 192 k-points, spin-polarised): 1.7 to 1.9 min each on 4 vCPUs (AMD EPYC)."]}}